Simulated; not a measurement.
{"formula": "LiGdF4", "space_group": "I4_1/a", "property": "the elastic constants, and the bulk, shear and Young's moduli", "method": {"name": "small strains, starting from the crystal as relaxed in PBE+D3", "program": "our DFT code", "run_in": "PBE+D3", "as_run": ["Our DFT code strained the relaxed crystal, in PBE+D3."], "in_general": "The cell is strained slightly along each independent direction, its atoms are relaxed, and the elastic constants are read from the stresses, in the ground state's own method and magnetic order. The moduli are Hill's means for a dense polycrystal at 0 K. They say how a perfect crystal gives at first, and nothing of when it yields or breaks. Our DFT code, VASP or ABINIT gives the forces and stresses, and our own scripts fit the constants to them. Outside our DFT code they also relax the atoms, and they correct VASP's stress for its cutoff."}, "notes": ["Our DFT code strained the relaxed crystal, in PBE+D3."], "structure": {"origin_choice": 2, "cell": {"a": 5.228, "c": 10.999}, "sites": [["Li", "4a", 0, 0.25, 0.125], ["Gd", "4b", 0, 0.25, 0.625], ["F", "16f", 0.1616, 0.0277, 0.7946]], "relaxed_in": "PBE+D3", "starting_structure": "a calculated one, made by putting other elements into a structure from the Materials Project or the Crystallography Open Database and relaxing it with the learned potential PET-OMat"}, "values": {"bulk_modulus_in_GPa": 80, "shear_modulus_in_GPa": 31, "Young's_modulus_in_GPa": 81}, "notes_on_the_results": {"notes": ["Elastic constants in GPa (atoms relaxed under strains of about 1%, x along a and y in the plane of a and b): C₁₁ = 113, C₁₂ = 53.7, C₁₃ = 60.4, C₃₃ = 149, C₄₄ = 35.5, C₆₆ = 24.4, C₁₆ = 11.1.", "A polycrystal, by Hill's mean: bulk modulus 79.6 GPa, shear modulus 30.6 GPa, Young's modulus 81.4 GPa, Poisson's ratio 0.33."]}, "run_times": {"this_calculation": ["Our DFT code, PBE+D3 relaxation in a fixed cell for the elastic constants, 5 runs (12 atoms, 128 k-points, spin-polarised): from 8 s (1 step) to 25 s (4 steps) on 16 vCPUs (AMD EPYC), summing to 82 s."]}}